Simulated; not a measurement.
{"formula": "K3Cr2P3S12", "space_group": "P2_1/c", "property": "relaxed structure and ground state", "method": {"name": "optB88-vdW", "program": "VASP 6.6.1", "in_general": "The crystal is relaxed with density functional theory in VASP, a plane-wave PAW code, using optB88-vdW, a nonlocal van der Waals functional, with spin. DFT starts from a learned potential's guess (PET-MAD or PET-OMat) where that lies near the starting structure, and from the starting structure too where the guess goes far. A few collinear magnetic orders are tried wherever a moment survives, and the relaxation keeps the starting symmetry unless such an order lowers it. All this is at 0 K, for perfectly ordered crystals, without zero-point energy, spin–orbit coupling or a Hubbard U. VASP gives the energies, forces and stresses, and our own optimiser moves the atoms and the cell, with the stress corrected for the finite cutoff.", "caveats": ["This functional's exchange is a GGA's, which makes a magnetic insulator's gap far too narrow, or closes it. In our test rev-vdW-DF2 gave NiCl₂ 1.0 eV, where HSE06 gave 4.2."]}, "notes": ["This functional's exchange is a GGA's, which makes a magnetic insulator's gap far too narrow, or closes it. In our test rev-vdW-DF2 gave NiCl₂ 1.0 eV, where HSE06 gave 4.2."], "structure": {"cell": {"a": 9.706, "b": 11.922, "c": 19.431, "beta": 113.71}, "sites": [["K", "4e", 0.1927, 0.1336, 0.198], ["K", "4e", 0.2854, 0.0817, 0.5498], ["K", "4e", 0.3008, 0.0738, 0.8837], ["Cr", "4e", 0.2355, 0.7249, 0.7881], ["Cr", "4e", 0.2213, 0.7194, 0.6001], ["P", "4e", 0.0335, 0.1769, 0.3544], ["P", "4e", 0.2428, 0.7478, 0.4463], ["P", "4e", 0.4848, 0.6207, 0.7433], ["S", "4e", 0.0585, 0.6562, 0.664], ["S", "4e", 0.0531, 0.6219, 0.0701], ["S", "4e", 0.0802, 0.61, 0.2516], ["S", "4e", 0.11, 0.6466, 0.8622], ["S", "4e", 0.1149, 0.6315, 0.475], ["S", "4e", 0.2568, 0.1691, 0.3903], ["S", "4e", 0.2912, 0.1122, 0.7144], ["S", "4e", 0.3906, 0.682, 0.404], ["S", "4e", 0.3779, 0.5534, 0.6359], ["S", "4e", 0.3682, 0.6784, 0.0482], ["S", "4e", 0.3935, 0.7129, 0.2243], ["S", "4e", 0.3891, 0.5576, 0.8133]], "relaxed_in": "optB88-vdW", "starting_structure": "a measured one from the Crystallography Open Database", "before_relaxation": {"space_group": "P2_1/c", "cell": {"a": 9.733, "b": 12.061, "c": 19.311, "beta": 112.65}, "sites": [["K", "4e", 0.2, 0.1284, 0.203], ["K", "4e", 0.279, 0.0841, 0.551], ["K", "4e", 0.29, 0.1001, 0.886], ["Cr", "4e", 0.218, 0.7272, 0.781], ["Cr", "4e", 0.2227, 0.7207, 0.6046], ["P", "4e", 0.027, 0.1618, 0.354], ["P", "4e", 0.244, 0.7408, 0.462], ["P", "4e", 0.487, 0.6349, 0.746], ["S", "4e", 0.064, 0.6675, 0.665], ["S", "4e", 0.071, 0.628, 0.067], ["S", "4e", 0.091, 0.607, 0.253], ["S", "4e", 0.103, 0.668, 0.876], ["S", "4e", 0.115, 0.609, 0.474], ["S", "4e", 0.247, 0.1703, 0.387], ["S", "4e", 0.286, 0.123, 0.722], ["S", "4e", 0.358, 0.684, 0.399], ["S", "4e", 0.381, 0.56, 0.64], ["S", "4e", 0.383, 0.679, 0.062], ["S", "4e", 0.395, 0.703, 0.233], ["S", "4e", 0.411, 0.582, 0.832]]}}, "values": {"volume_Å3_per_atom": 25.74, "density_g_per_cm3": 2.25, "formation_energy_eV_per_atom": -0.77, "band_gap_eV": 1.56, "least_direct_gap_eV": 1.59, "magnetic_order": "antiferromagnetic", "net_spin_moment_μB_per_formula_unit": 0.0, "largest_atomic_spin_moment_μB": 2.64}, "measured": ["Measured at an unlisted temperature: a = 9.733 Å, b = 12.061 Å, c = 19.311 Å and β = 112.65° (Coste et al., Journal of Solid State Chemistry 162, 195, 2001; COD 1525826). The relaxed volume is 1.6% smaller. In the measured cell, the relaxed fractional coordinates put the farthest atom 0.45 Å from its measured place. One Cr atom's nearest P in the measured crystal lies at 2.85 Å, and in the relaxed one those two lie 3.10 Å apart. Either the calculation or the measurement may be at fault, since published coordinates are often much less sure than the cell."], "notes_on_the_results": {"notes": ["Relaxed K₃Cr₂P₃S₁₂: space group P2_1/c, 80 atoms in the primitive cell, 25.74 Å³ per atom, 2.25 g/cm³", "Neighbours: K1 has 9 S at 3.16 to 3.80 Å. K2 has 6 S at 3.17 to 3.44 Å [1 more S at 4.04 Å]. K3 has 7 S (6 at 3.10 to 3.40 and 1 at 3.87 Å) [2 more S at 4.17 to 4.21 Å]. Cr1 and Cr2 have 6 S at 2.39 to 2.49 Å [CrS₆ octahedron, angles 82 to 105°]. P1, P2 and P3 have 4 S at 1.99 to 2.15 Å. S1 has 1 P at 2.15 Å, 2 Cr at 2.47 and 2.49 Å and 2 K at 3.37 and 3.66 Å. S2, S3, S9 and S12 have 1 P at 2.07 to 2.08 Å, 1 Cr at 2.41 to 2.42 Å (P–S–Cr 88 to 90°) and 2 K at 3.19 to 3.44 Å. S4 has 1 P at 2.05 Å, 1 Cr at 2.42 Å (P–S–Cr 86°) and 1 K at 3.76 Å. S5 has 1 P at 2.08 Å, 1 Cr at 2.46 Å (P–S–Cr 86°) and 2 K at 3.48 and 3.87 Å. S6 has 1 P at 1.99 Å and 3 K (1 at 3.10, 1 at 3.17 and 1 at 3.56 Å). S7 has 1 P at 1.99 Å and 3 K (1 at 3.16, 1 at 3.20 and 1 at 3.28 Å). S8 and S10 have 1 P at 2.06 to 2.07 Å, 1 Cr at 2.39 to 2.42 Å (P–S–Cr 86 to 88°) and 1 K at 3.15 to 3.21 Å. S11 has 1 P at 2.14 Å, 2 Cr at 2.44 and 2.45 Å and 1 K at 3.80 Å. The shortest Cr–Cr distance is 3.60 Å and K–P 3.76 Å.", "DFT ends in this structure both from the starting structure and from a learned potential's guess.", "Formation energy: −0.770 eV per atom, from bcc K (space group Im-3m), antiferromagnetic bcc Cr (space group Im-3m), black P (space group Cmce; measured enthalpies usually start from red P or else from white P, which lies higher) and orthorhombic S₈ (space group Fddd).", "Magnetism: antiferromagnetic, with no net moment. Spins are parallel out to 3.60 Å, and opposed in all of the Cr1–Cr2 pairs at 6.16 Å and in all of the Cr2–Cr2 pairs at 6.89 Å. The moments within atomic spheres, whose radii are about 0.4 of each atom's shortest bond and so grow with it, are Cr1 ±2.64, Cr2 ±2.64, S1 ±0.04, S11 ±0.04 μB. A doubled cell would be over our limit of 80 atoms, so spins that are one cell apart were parallel in every start.", "This is the lowest state found from six collinear starts. On the structure relaxed from parallel spins, rougher runs with fewer k-points give the states these energies in meV per Cr, by the share of pairs that are opposed: this order (none of Cr1–Cr2 at 3.60 Å, all at 6.16 Å and all of Cr2–Cr2 at 6.89 Å), −5.4; none of Cr1–Cr2 at 3.60 Å, all at 6.16 Å and none of Cr2–Cr2 at 6.89 Å, −5.4; parallel, 0; all of Cr1–Cr2 at 3.60 Å, all at 6.16 Å and all of Cr2–Cr2 at 6.89 Å, +0.7. With the full k-points, and relaxed only where that promised a gain, this state lies 5.5 meV per Cr below parallel spins. Relaxing this order promised next to no gain, so its structure is the one to which the parallel start relaxed. The list leaves out further states, from +1.0 up.", "Band gap (optB88-vdW): 1.56 eV, indirect, from the zone-boundary point k = (0.5, 0, 0) to the zone-boundary point k = (0, 0, 0.5). The least direct gap is 1.59 eV, at the zone-boundary point k = (0, 0, 0.5). Here k is in the reciprocal axes of the conventional cell."]}, "run_times": {"this_calculation": ["The learned potential PET-OMat, first guess at the structure, which DFT may not use (80 atoms): 22 s on 4 vCPUs (AMD EPYC).", "VASP, optB88-vdW single point, 10 runs (80 atoms): from 8.7 min (4 k-points, light settings) to 58 min (12 k-points, spin-polarised) on 32 vCPUs, summing to 4.1 h.", "The learned potential PET-OMat, finite-difference Hessian to precondition DFT's relaxation, 3 runs (80 atoms): 20 to 31 s each on 4 vCPUs, summing to 75 s.", "VASP, optB88-vdW relaxation, 3 runs (80 atoms, spin-polarised): from 80 min (4 k-points, 3 steps) to 5.6 h (4 k-points, 14 steps) on 32 vCPUs (Intel Xeon), summing to 10 h.", "VASP, optB88-vdW single point with band energies (80 atoms, 12 k-points, bands at 79 k-points, spin-polarised): 8.0 h on 32 vCPUs (Intel Xeon).", "Together these used 710 vCPU-hours."]}}